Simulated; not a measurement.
{"formula": "Gd(NO3)3", "space_group": "P2_1/c", "property": "band gap", "method": {"name": "HSE06, without phonons or spin–orbit coupling", "program": "dft", "known_error": "In our tests on crystals other than halides to which it gave 4 to 6 eV, HSE06 missed 14 measured band gaps by 0.4 eV on average, nearly always too narrow, and 28 edges of absorption by as much, either way."}, "notes": ["The nitrate ion also absorbs light near 4.1 eV, by an excitation within the ion, which a band gap leaves out (in water at 303 nm: Holliman et al., 2017, Sci. Rep. 7, 11105).", "HSE06 with spin–orbit coupling isn't set up here for magnets.", "Coordinates of k are in the reciprocal axes of the conventional cell.", "The remaining notes are on the crystal's structure and ground state.", "r²SCAN+rVV10 can choose the wrong magnetic order, or give one to a crystal that really has none."], "caution": "The crystal's structure or ground state is in some doubt; see the notes after the results.", "values": {"band_gap_eV": 5.34, "gap_type": "direct", "valence_top_at": "Γ", "conduction_bottom_at": "Γ", "least_direct_gap_eV": 5.34, "band_gap_with_spin_orbit_eV": null}, "structure": {"cell": {"a": 10.909, "b": 6.173, "c": 9.68, "beta": 93.24}, "sites": [["Gd", "4e", 0.2385, 0.1763, 0.2107], ["N", "4e", 0.006, 0.1132, 0.6698], ["N", "4e", 0.2908, 0.7265, 0.1941], ["N", "4e", 0.3853, 0.2139, 0.9687], ["O", "4e", 0.0458, 0.236, 0.5796], ["O", "4e", 0.0758, 0.0716, 0.7749], ["O", "4e", 0.0988, 0.5367, 0.8442], ["O", "4e", 0.2231, 0.6827, 0.6019], ["O", "4e", 0.2666, 0.2272, 0.9564], ["O", "4e", 0.3159, 0.5309, 0.1862], ["O", "4e", 0.3341, 0.6621, 0.793], ["O", "4e", 0.4311, 0.1544, 0.0824], ["O", "4e", 0.4435, 0.238, 0.3686]], "relaxed_in": "r²SCAN+rVV10", "starting_structure": "a calculated one from the Materials Project"}, "ground_state": {"method": "r²SCAN+rVV10", "program": "dft", "energy_above_hull_meV_per_atom": 0, "band_gap_eV": 3.85, "magnetic_order": "antiferromagnetic", "kind_of_order_is_decided_in_this_method": false}, "notes_on_the_results": {"notes": ["The valence bands are as high at a point near k = (0.06, 0.03, 0.28), to within 0.01 eV.", "The remaining notes are on the crystal's structure and ground state.", "The magnetic order is undecided, since the lowest states are too close to rank with confidence.", "The gap depends on the order: in r²SCAN+rVV10 and on the same k-points, another state, with a net moment of 3.5 μB per formula unit, has a gap that is 0.05 eV narrower."]}, "run_times": {"this_property": ["HSE06 single point with band energies (52 atoms, 12 k-points, bands at 7 k-points, spin-polarised): 67 s on 32 vCPUs (AMD EPYC)."]}}